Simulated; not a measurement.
{"material": "amorphous SiO₂/largely crystalline HfO₂ with an oxide layer of 50% Sr and 50% Y", "family": "dipole layers between amorphous silica and largely crystalline hafnia", "design": {"dopant": "Sr", "codopant": "Y", "share": 50}, "added_cations_1e14_per_cm2": {"Sr": 3.63, "Y": 3.63}, "method": "Learned potentials made this structure. NEP89 quenched the two films, and PET-MAD relaxed them, and then, with every mass set to 25 u, melted the middle of the stack at 5000 K, held it at 3200 K for 4.5 ps, cooled it to 1400 K in 9 ps and then to 100 K, and relaxed it. r²SCAN at 500 eV (PAW, Γ point, dipole correction) then relaxed it for up to 12 steps, towards 0.12 eV/Å. Atoms tagged 0 stayed where the potentials put them, and those tagged 2 moved as one body. The undoped stacks' and crystalline oxides' values were calculated beforehand in the DFT code, with the same PAW files. A threshold shift is the vacuum step of a blank, which is the same stack with a layer of HfO₂, less this stack's.", "check_against_measurements": "This method missed its check: for six elements, differences between mean shifts were 0.32 V off, where 0.25 was allowed and predicting no change gives 0.44. That supports a large change's direction, and not its size. The other quantities are unchecked. Measured with Sr alone, in other stacks: the most negative of five caps of unknown dose (Kirsch et al., Applied Physics Letters, 2008), whose shifts were 0.25 to 0.6 V in size (Sivasubramani et al., VLSI Symposium 2007). Measured with Y alone, in other stacks: −0.14 V for 0.1 nm of its oxide, and −0.22 V for 0.7 nm (Zheng et al., IEEE Transactions on Electron Devices, 2022).", "limits": "There is no silicon channel, gate metal or fixed charge, and the layer was put at the interface by hand. The potentials have no explicit long-range electrostatics. PET-MAD's energies favour large dipoles more than r²SCAN's do, so it probably exaggerates differences between layers. The slab's free faces can set its gap. The melt's height is fixed by an assumed volume for each oxide, which the added thickness mostly repeats.", "note": "This is one small glass. Its step scatters from glass to glass by 0.6 to 1.2 V, depending on the layer, so only the mean of many is a prediction. A state's shares are as the DFT code divides it among the atoms, and another division would give other shares.", "zero_of_the_shifts": "The blank only adds HfO₂ to HfO₂, which should shift nothing, yet its vacuum step lies 0.26 ± 0.05 V from that of the stack with no layer, for an unknown cause. So the zero of these shifts is unsure by about that much, and those from the blank were mostly more negative than the measured ones.", "threshold_shift_of_all_cells_V": {"mean": -0.611, "standard_error": 0.078, "cells": 128, "mean_from_the_stack_with_no_layer": -0.346}, "r2SCAN": {"vacuum_step_hafnia_less_silica_eV": -0.809, "slab_gap_eV": 3.846, "highest_filled_state_shares": {"O": 0.94, "Si": 0.04, "Hf": 0.0, "Y": 0.0, "Sr": 0.02}, "lowest_empty_state_shares": {"O": 0.53, "Si": 0.02, "Hf": 0.33, "Y": 0.04, "Sr": 0.08}, "threshold_shift_V": -0.573, "largest_force_left_eV_per_angstrom": 0.107, "dopants": {"Sr": {"effective_coordination_number": 4.44, "oxygen_bond_angstrom": 2.53, "share_of_its_oxygens_on_Si": 0.67, "share_of_its_oxygens_on_Hf": 0.44}, "Y": {"effective_coordination_number": 4.47, "oxygen_bond_angstrom": 2.215, "share_of_its_oxygens_on_Si": 0.47, "share_of_its_oxygens_on_Hf": 0.59}}, "Si_O_Si_bridges": 40, "oxygens_on_one_Si": 16, "O_O_bonds": 0}, "structure_from_the_learned_potentials": {"cell_angstrom": [10.5, 10.5, 29.0], "elements": "O O O O O O O O Si O Si O O O Si O Si O O Si O Si O O Si Si Si O O O Si O O O Si O Si O O O Si O O O O O O O O Si Si Si Si O Si O O O O Si O O Si O Si O Si O O O Si Si Hf O O Hf Hf O O O O Hf O O O O O Hf O Hf O O O O Hf O O Hf O Hf O Hf O O O O O O Hf O O O O Hf Hf Hf O Hf O O Hf O O O Hf O Hf O O O Hf Hf O O Hf O Hf O O O Hf O Hf O Y O Y O O O Sr O O Sr O O Sr O Y Y Sr O", "tags": "001010101101101100101000000111100101010101101000101000101111001110101011212122221212212111121121211212122211222212112122112122122122112111121211111111111111111111", "positions_angstrom": [[5.346, 7.885, 5.404], [6.791, 5.822, 5.805], [6.715, 0.995, 13.486], [0.037, 2.566, 6.62], [6.676, 6.647, 12.013], [3.437, 4.273, 8.039], [6.241, 4.148, 12.54], [1.665, 0.792, 5.652], [3.343, 8.8, 10.9], [8.163, 8.742, 16.08], [1.586, 2.216, 6.414], [7.399, 4.934, 10.01], [8.854, 9.909, 13.907], [2.336, 8.826, 7.151], [7.955, 0.282, 12.855], [1.801, 3.591, 9.815], [7.77, 0.373, 6.253], [4.191, 5.452, 5.781], [0.892, 0.767, 12.768], [1.474, 7.513, 7.627], [8.928, 1.224, 11.972], [8.383, 5.905, 6.074], [7.542, 0.557, 7.849], [5.347, 9.317, 7.601], [9.937, 8.491, 5.864], [5.214, 8.133, 8.715], [2.143, 9.734, 5.79], [0.127, 3.156, 11.614], [3.27, 6.948, 13.878], [3.878, 8.049, 9.586], [9.026, 10.033, 15.543], [5.153, 6.782, 7.8], [8.458, 3.424, 7.94], [3.874, 1.5, 12.344], [2.932, 2.97, 8.854], [3.043, 10.341, 10.528], [5.375, 6.476, 6.203], [7.457, 9.512, 11.864], [8.534, 5.994, 7.7], [9.999, 7.944, 10.861], [9.028, 3.075, 6.442], [8.468, 0.922, 16.086], [9.963, 4.774, 9.537], [8.937, 9.77, 5.954], [1.012, 5.707, 11.313], [9.098, 7.178, 5.328], [3.725, 9.862, 5.349], [1.899, 6.135, 6.847], [5.598, 0.362, 10.649], [8.52, 4.809, 8.81], [6.014, 9.377, 11.126], [2.922, 4.879, 6.608], [5.168, 9.394, 5.972], [10.449, 7.977, 7.319], [0.785, 8.494, 16.691], [0.84, 8.941, 5.085], [6.412, 8.482, 9.792], [0.084, 9.729, 15.82], [8.339, 9.788, 19.062], [10.346, 1.909, 12.601], [6.382, 10.398, 5.539], [2.355, 1.893, 7.801], [0.911, 7.226, 10.714], [4.047, 2.241, 9.751], [6.513, 8.77, 16.443], [8.192, 1.866, 5.745], [4.104, 1.054, 10.838], [2.261, 3.598, 5.817], [1.467, 7.209, 9.191], [8.988, 4.465, 5.59], [0.584, 4.294, 10.595], [7.203, 5.148, 11.65], [3.983, 2.474, 23.489], [2.609, 10.313, 17.548], [2.694, 4.227, 23.859], [4.692, 4.958, 17.566], [1.318, 4.226, 22.39], [0.196, 9.476, 22.093], [7.975, 5.969, 21.899], [7.97, 9.471, 21.898], [4.875, 2.913, 17.431], [3.98, 9.474, 23.49], [6.815, 7.838, 20.338], [5.449, 5.975, 22.092], [5.134, 7.724, 23.911], [6.546, 4.133, 20.282], [2.722, 9.474, 21.907], [6.579, 1.676, 16.481], [0.615, 8.826, 18.278], [8.286, 4.134, 14.304], [5.742, 8.409, 15.109], [7.94, 7.723, 23.851], [6.337, 0.773, 20.262], [2.728, 5.819, 17.703], [1.317, 7.727, 22.391], [4.718, 1.299, 15.493], [2.689, 0.724, 23.861], [2.427, 9.607, 19.407], [1.689, 7.677, 20.218], [3.986, 5.974, 23.487], [7.115, 2.226, 18.288], [6.569, 4.226, 22.384], [3.767, 1.388, 19.206], [10.38, 7.727, 23.915], [5.136, 4.225, 23.912], [2.692, 7.727, 23.863], [9.39, 4.257, 16.025], [8.649, 4.955, 12.417], [9.228, 9.474, 23.482], [2.725, 5.978, 21.906], [0.198, 2.477, 22.093], [5.444, 9.476, 22.094], [1.29, 0.765, 20.204], [9.23, 2.475, 23.483], [3.245, 1.503, 16.92], [0.655, 3.142, 15.763], [5.132, 0.726, 23.914], [2.22, 2.609, 19.696], [7.938, 0.727, 23.847], [10.378, 0.725, 23.911], [2.522, 6.334, 15.555], [7.665, 5.989, 14.744], [7.941, 4.228, 23.86], [6.784, 3.176, 15.151], [6.561, 0.726, 22.382], [7.972, 2.483, 21.899], [6.24, 9.428, 19.236], [0.201, 5.977, 22.098], [10.383, 4.224, 23.913], [8.765, 6.473, 18.947], [1.315, 0.726, 22.389], [9.23, 5.973, 23.485], [6.679, 5.186, 17.671], [3.828, 3.936, 19.525], [6.564, 7.726, 22.381], [2.238, 8.316, 15.997], [2.794, 5.922, 19.741], [6.495, 7.817, 17.743], [4.289, 9.089, 19.422], [2.724, 2.472, 21.908], [6.85, 5.988, 19.516], [5.446, 2.476, 22.094], [5.503, 2.511, 19.513], [1.413, 4.392, 20.249], [9.5, 8.28, 19.824], [9.92, 2.679, 14.037], [5.215, 2.501, 13.648], [4.459, 5.512, 15.679], [1.63, 4.603, 15.106], [0.107, 7.059, 16.286], [8.84, 7.445, 12.933], [1.988, 1.693, 15.365], [1.625, 2.729, 17.727], [8.883, 1.488, 19.706], [4.692, 8.781, 11.911], [6.135, 10.205, 17.173], [8.731, 9.75, 9.352], [2.058, 8.11, 11.543], [8.593, 6.252, 16.76], [5.378, 6.665, 13.923], [2.434, 10.124, 14.056], [4.774, 6.206, 19.264]]}, "structure_after_r2SCAN": {"cell_angstrom": [10.5, 10.5, 29.0], "elements": "O O O O O O O O Si O Si O O O Si O Si O O Si O Si O O Si Si Si O O O Si O O O Si O Si O O O Si O O O O O O O O Si Si Si Si O Si O O O O Si O O Si O Si O Si O O O Si Si Hf O O Hf Hf O O O O Hf O O O O O Hf O Hf O O O O Hf O O Hf O Hf O Hf O O O O O O Hf O O O O Hf Hf Hf O Hf O O Hf O O O Hf O Hf O O O Hf Hf O O Hf O Hf O O O Hf O Hf O Y O Y O O O Sr O O Sr O O Sr O Y Y Sr O", "tags": "001010101101101100101000000111100101010101101000101000101111001110101011212122221212212111121121211212122211222212112122112122122122112111121211111111111111111111", "positions_angstrom": [[5.346, 7.885, 5.404], [6.791, 5.822, 5.805], [6.665, 1.086, 13.361], [0.037, 2.566, 6.62], [6.82, 6.849, 11.982], [3.437, 4.273, 8.039], [6.052, 4.43, 12.415], [1.665, 0.792, 5.652], [3.403, 8.824, 10.948], [8.284, 8.971, 16.143], [1.586, 2.216, 6.414], [7.4, 5.017, 9.99], [8.834, 10.018, 13.888], [2.336, 8.826, 7.151], [7.968, 0.412, 12.816], [1.786, 3.593, 9.784], [7.77, 0.373, 6.253], [4.191, 5.452, 5.781], [0.945, 0.879, 12.88], [1.474, 7.513, 7.627], [8.979, 1.43, 12.092], [8.383, 5.905, 6.074], [7.542, 0.557, 7.849], [5.347, 9.317, 7.601], [9.937, 8.491, 5.864], [5.214, 8.133, 8.715], [2.143, 9.734, 5.79], [0.211, 3.242, 11.666], [3.369, 7.293, 13.884], [3.9, 8.085, 9.607], [9.102, 10.243, 15.501], [5.153, 6.782, 7.8], [8.458, 3.424, 7.94], [3.95, 1.566, 12.344], [2.932, 2.97, 8.854], [3.06, 10.364, 10.605], [5.375, 6.476, 6.203], [7.56, 9.654, 11.756], [8.534, 5.994, 7.7], [10.06, 7.986, 10.808], [9.028, 3.075, 6.442], [8.525, 1.15, 15.969], [9.963, 4.776, 9.538], [8.937, 9.77, 5.954], [1.049, 5.74, 11.29], [9.098, 7.178, 5.328], [3.725, 9.862, 5.349], [1.899, 6.135, 6.847], [5.609, 0.37, 10.585], [8.52, 4.809, 8.81], [6.096, 9.412, 11.079], [2.922, 4.879, 6.608], [5.168, 9.394, 5.972], [10.449, 7.977, 7.319], [0.907, 8.811, 16.669], [0.84, 8.941, 5.085], [6.449, 8.485, 9.751], [0.17, 10.008, 15.776], [8.486, 10.164, 19.012], [10.42, 2.039, 12.696], [6.382, 10.398, 5.539], [2.355, 1.893, 7.801], [0.97, 7.258, 10.701], [4.045, 2.247, 9.746], [6.629, 9.015, 16.47], [8.192, 1.866, 5.745], [4.144, 1.075, 10.847], [2.261, 3.598, 5.817], [1.513, 7.21, 9.177], [8.988, 4.465, 5.59], [0.605, 4.331, 10.588], [7.188, 5.296, 11.626], [4.205, 2.876, 23.455], [2.726, 10.678, 17.524], [2.916, 4.629, 23.825], [4.826, 5.291, 17.522], [1.54, 4.628, 22.356], [0.418, 9.878, 22.059], [8.198, 6.371, 21.865], [8.192, 9.873, 21.864], [5.052, 3.257, 17.369], [4.202, 9.876, 23.456], [7.032, 8.231, 20.304], [5.671, 6.377, 22.058], [5.356, 8.126, 23.877], [6.74, 4.522, 20.232], [2.944, 9.876, 21.873], [6.697, 1.943, 16.441], [0.734, 9.146, 18.25], [8.47, 4.34, 14.345], [5.885, 8.586, 15.14], [8.162, 8.125, 23.817], [6.524, 1.166, 20.234], [2.87, 6.173, 17.672], [1.539, 8.129, 22.357], [4.855, 1.57, 15.483], [2.911, 1.126, 23.827], [2.577, 9.968, 19.384], [1.895, 8.06, 20.185], [4.208, 6.376, 23.453], [7.284, 2.56, 18.218], [6.791, 4.628, 22.35], [3.956, 1.768, 19.152], [10.602, 8.129, 23.881], [5.358, 4.627, 23.878], [2.914, 8.129, 23.829], [9.541, 4.502, 16.08], [8.617, 4.995, 12.398], [9.45, 9.876, 23.448], [2.948, 6.38, 21.872], [0.42, 2.878, 22.059], [5.666, 9.878, 22.06], [1.484, 1.152, 20.17], [9.452, 2.877, 23.449], [3.407, 1.85, 16.911], [0.838, 3.465, 15.771], [5.354, 1.127, 23.88], [2.419, 2.987, 19.671], [8.161, 1.129, 23.813], [10.601, 1.127, 23.877], [2.616, 6.657, 15.552], [7.844, 6.201, 14.725], [8.164, 4.629, 23.826], [6.93, 3.35, 15.0], [6.784, 1.128, 22.348], [8.194, 2.885, 21.865], [6.393, 9.816, 19.232], [0.423, 6.379, 22.064], [10.605, 4.626, 23.879], [8.91, 6.827, 18.892], [1.537, 1.128, 22.355], [9.452, 6.375, 23.451], [6.808, 5.525, 17.616], [4.018, 4.304, 19.466], [6.786, 8.128, 22.347], [2.378, 8.655, 16.015], [2.961, 6.309, 19.708], [6.588, 8.125, 17.806], [4.441, 9.472, 19.392], [2.946, 2.874, 21.874], [6.976, 6.387, 19.443], [5.668, 2.878, 22.06], [5.707, 2.901, 19.468], [1.615, 4.773, 20.222], [9.594, 8.635, 19.809], [10.085, 2.892, 14.107], [5.273, 2.703, 13.566], [4.533, 5.75, 15.62], [1.683, 4.97, 15.03], [0.276, 7.358, 16.224], [8.943, 7.596, 12.907], [2.202, 2.072, 15.322], [1.785, 3.099, 17.703], [9.068, 1.86, 19.659], [4.791, 8.813, 11.904], [6.262, 10.484, 17.148], [8.784, 9.613, 9.218], [2.112, 8.109, 11.54], [8.778, 6.513, 16.733], [5.455, 6.875, 13.882], [2.648, 10.41, 14.116], [4.921, 6.571, 19.229]]}, "run_times": ["melt and quench of 2 cells with the learned potential PET-MAD, 64 runs (162 atoms): 1,998 to 7,492 s each on 4 vCPUs (AMD EPYC, Intel Xeon).", "r²SCAN relaxation, 128 runs (162 atoms): 122 to 1,138 s each on 16 vCPUs (AMD EPYC, Intel Xeon).", "HSE06 single point, 4 runs (162 atoms): 464 to 1,174 s each on 16 vCPUs (AMD EPYC, Intel Xeon)."]}